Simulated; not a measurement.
{"formula": "Sr2IrCu3Sn4", "space_group": "P-4m2", "property": "electric field gradients and quadrupole couplings", "method": {"name": "r²SCAN", "program": "dft", "known_error": "These runs use's own PAW data, which differ from the ground state's."}, "notes": ["The gradients are for atoms at rest. Vzz is the tensor's principal value of largest size. A coupling is the size of eQVzz/h, for the isotope's tabulated quadrupole moment Q (Stone, IAEA, INDC(NDS)-0833, 2021). A site's number counts its element's sites in the structure's order.", "Spin–orbit coupling is left out, which can move the gradients at and beside Ir and Sn. In our tests it moved some heavy elements' by next to nothing, and Bi's in Bi₂Se₃ by over half."], "caution": "Some of these results are doubtful; see the notes after them.", "structure": {"cell": {"a": 4.537, "c": 10.791}, "sites": [["Sr", "2g", 0, 0.5, 0.2431], ["Ir", "1a", 0, 0, 0], ["Cu", "1b", 0.5, 0.5, 0], ["Cu", "2g", 0, 0.5, 0.6339], ["Sn", "1c", 0.5, 0.5, 0.5], ["Sn", "1d", 0, 0, 0.5], ["Sn", "2g", 0, 0.5, 0.8757]], "relaxed_in": "r²SCAN", "starting_structure": "a calculated one from the Alexandria database"}, "values": {"sites": {"Sr": {"Vzz_1e21_V_per_m2": -1.11, "asymmetry": 0.45, "isotope": "87Sr", "quadrupole_coupling_size_MHz": 8.22, "highest_NQR_line_MHz": 1.35}, "Ir": {"Vzz_1e21_V_per_m2": -3.13, "asymmetry": 0.0, "Vzz_axis": "along c", "isotope": "191Ir", "quadrupole_coupling_size_MHz": 61.8, "highest_NQR_line_MHz": 30.9}, "Cu1": {"Vzz_1e21_V_per_m2": 1.97, "asymmetry": 0.0, "isotope": "63Cu", "quadrupole_coupling_size_MHz": 10.5, "highest_NQR_line_MHz": 5.24}, "Cu2": {"Vzz_1e21_V_per_m2": -0.51, "asymmetry": 0.32, "isotope": "63Cu", "quadrupole_coupling_size_MHz": 2.73, "highest_NQR_line_MHz": 1.39}, "Sn1": {"Vzz_1e21_V_per_m2": -17.2, "asymmetry": 0.0}, "Sn2": {"Vzz_1e21_V_per_m2": -17.2, "asymmetry": 0.0}, "Sn3": {"Vzz_1e21_V_per_m2": -6.52, "asymmetry": 0.93}}}, "ground_state": {"method": "r²SCAN", "program": "dft", "energy_above_hull_meV_per_atom": 58, "magnetic_order": "none"}, "notes_on_the_results": {"notes": ["At Ir, a coarser mesh of k-points changes the gradient by 9%.", "By Löwdin's projections in the DFT code, Ir's d orbitals hold 8.24 electrons, and dxy + dx²−y² − (dxz + dyz)/2 − dz² is −0.12, with z along the axis of Vzz. These counts move charge from anions to cations, so they compare only between sites with like neighbours, and to about 0.03 electron. A positive imbalance makes Vzz more positive, but uneven p orbitals, which aren't counted, often outweigh it.", "The gradient at Ir is less sure than the known error says.", "At Sr, Cu1, Cu2, Sn1, Sn2 and Sn3, a coarser mesh of k-points may change the gradient by up to a quarter, or by 0.04 × 10²¹ V/m² where it is small.", "Where the asymmetry is near 1, Vzz's sign and axis say little."]}, "run_times": {"this_property": ["r²SCAN single point with electric field gradients (10 atoms, 1,800 k-points): 4.1 min on 4 vCPUs (Intel Xeon).", "r²SCAN single point with electric field gradients on a coarser k-mesh as a check (10 atoms, 784 k-points): 52 s on 4 vCPUs (Intel Xeon).", "r²SCAN single point (10 atoms, 384 k-points): 48 s on 4 vCPUs (AMD EPYC).", "Together these used 23 vCPU-minutes."]}}